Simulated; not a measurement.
{"film": "amorphous ZrSiO₄", "guest": "Mn", "method": "Plane-wave PAW DFT in our DFT code, at Γ, in fixed periodic cells with one added atom of the guest. Many starts were proposed by a learned potential, and r²SCAN found every structure here, with a cutoff of 330 eV, coarse grids and a held total spin. Energies are single points at those structures, with a free spin and the program's search for lower electronic states, in r²SCAN, r²SCAN+rVV10 and PBEsol at 570 eV, and in HSE06 and DD-PBE0 at 510 eV. (The cutoffs are smooth, and the program's warnings quote their upper ends, 10% higher.) Another method may prefer another site, spin or path than r²SCAN's. DD-PBE0 is PBE0 with 1/ε∞ of exact exchange, here 0.3. A full shell with a wide gap was tested for a magnetic state only in r²SCAN. There is no spin–orbit coupling, and no thermal or zero-point term. A cell's highest filled and lowest empty Kohn–Sham levels are given where they lie at the guest, shifted for its images, which can put them outside the gap.", "cells": "The film is modelled by 6 periodic cells, with no surface, which were chosen from 8 for a low energy, a wide gap and few dangling bonds. First the learned potential PET-MAD-S 1.6 quenched them from the melt at a median rate of about 70 K/ps, with springs to keep hot anions from pairing. r²SCAN, in an earlier build of our DFT code, then aged each by keeping whichever of over 100 local disturbances lowered it, and r²SCAN+rVV10 relaxed it to zero stress. This record uses 2 of them.", "check_against_measurements": "We found no measured energy of solution or charge level to check these against. Ten ions' bonds in silica, two silicate glasses and As₂Se₃ were a mean of 3.7% from those in X-ray absorption, and mostly too long, which missed our mark of 3%. The measured ions have compensating charges nearby, which these lack, and six are in a glass of another composition.", "known_errors": "Cells scatter by a median 0.14 eV, and in 10 trials another seed's first search moved the stablest energy by a mean of 0.15 eV (each about 6% of a typical one), and at worst by 0.65 eV. In cells four times as large, 9 energies at charge +1 moved by a mean of 0.02 eV (about 1%), 16 at +2 by 0.10 eV (2%), and 10 at higher charges by 0.25 eV (5%), and at worst by 0.53 eV. About a tenth of charged sites have a potential that is centred away from the guest, and can be further off. VASP's r²SCAN, at the same structures, differed from 21 energies of solution by a mean of 0.04 eV (1.5%). A search twice as hard found a site over 0.1 eV lower for 16 of 81 charges, and ended that much higher for 3. Real films have rarer and deeper sites, and other defects, than a few small cells do, and their density may differ.", "film_alone": {"atoms_in_a_cell": {"O": 72, "Si": 18, "Zr": 18}, "density_g_per_cm3": 3.84, "r²SCAN_permittivity_at_Γ_as_a_median_of_three_cells": {"static": 10.43, "optical": 3.29}, "gap_at_Γ_eV": {"r²SCAN": 4.34, "r²SCAN+rVV10": 4.32, "PBEsol": 3.81, "HSE06": 5.51, "DD-PBE0": 6.78}}, "definitions": "An energy of solution is that of moving one atom from its own crystal (Mn started in its antiferromagnetic tetragonal (γ) form, which in r²SCAN and r²SCAN+rVV10 slides to bcc, relaxed in each semilocal method on a dense mesh), or from the vacuum, to the lowest site found in a cell. Any electrons go to or from the middle of that method's gap. A real contact sets another Fermi level, and each eV higher adds the charge × 1 eV, so a negative energy needn't mean that the metal dissolves. A charge is the whole cell's, and needn't be the guest's oxidation state. Its images are corrected by Kumagai and Oba's scheme. Charges from 0 to +4 were tried. A learned potential relaxed over 100 starts in a cell, in its voids and its bonds, and at each charge r²SCAN relaxed the lowest few and some others. In cell 1 r²SCAN also started from low sites found there for Ta, Al and W. In cell 2 r²SCAN also started from low sites found there for Ti, Au and Fe. The guest replaces no atom, so a slow reaction with the film could end lower. A charge has values only if r²SCAN leaves no loose electron, hole or spin in the film in at least half of the cells, though the film's own bonds may take up or give a pair of electrons. A level under 0 or over the gap lies in a band. Two of the film's atoms count as bonded up to 0.33 Å over their covalent radii's sum, unless both are Si, Ge, B or P and they share two or more N, O or C neighbours. A bond is listed as broken or made only if their distance also changes by over 0.5 Å, and a metal's contacts with metals, Si or Ge aren't listed.", "stablest_charge_at_mid-gap": {"r²SCAN": "+2", "r²SCAN+rVV10": "+2", "PBEsol": "+2", "HSE06": "+2", "DD-PBE0": "+2"}, "its_mean_energy_of_solution_eV": {"from_its_crystal": {"r²SCAN": -1.9, "r²SCAN+rVV10": -2.01, "PBEsol": -0.75}, "from_the_free_atom": {"r²SCAN": -5.13, "r²SCAN+rVV10": -5.47, "PBEsol": -5.3, "HSE06": -5.1, "DD-PBE0": -5.28}}, "references'_moments_μB": {"the_free_atom": 5.0, "an_atom_of_its_crystal": {"r²SCAN": 3.7, "r²SCAN+rVV10": 3.7, "PBEsol": 0.9}}, "mean_charge_levels_over_the_valence_edge_eV": {"r²SCAN": {"+4/+3": 0.06, "+3/+2": 0.96}, "r²SCAN+rVV10": {"+4/+3": 0.06, "+3/+2": 0.95}, "PBEsol": {"+4/+3": -0.02, "+3/+2": 1.01}, "HSE06": {"+4/+3": 0.49, "+3/+2": 1.32}, "DD-PBE0": {"+4/+3": 1.07, "+3/+2": 1.89}}, "methods_agree_on": {"the_stablest_charge": true, "the_sign_from_its_crystal": true, "the_sign_from_the_free_atom": true}, "by_charge": {"+2": {"mean_from_its_crystal_eV": {"r²SCAN": -1.9, "r²SCAN+rVV10": -2.01, "PBEsol": -0.75}, "mean_from_the_free_atom_eV": {"r²SCAN": -5.13, "r²SCAN+rVV10": -5.47, "PBEsol": -5.3, "HSE06": -5.1, "DD-PBE0": -5.28}, "r²SCAN_lowest_sites": {"cell 1": {"from_its_crystal_eV": -2.47, "charge_correction_in_that_eV": 0.27, "film's_bonds_changed": {"broken": {"Zr–O": 11, "Si–O": 1}, "made": {"Si–O": 3, "Zr–O": 12}}, "neighbours_Å": "O 2.00, O 2.07, O 2.10, O 2.13, O 2.44", "guest's_Bader_charge_e": 1.53, "cell's_moment_μB": 5.0, "guest's_Hirshfeld_moment_μB": 4.53, "highest_filled_level": {"over_the_film's_valence_edge_eV": 1.17, "share_on_the_guest": 0.65}, "atoms_within_3.6_Å_of_the_guest_xyz": "O 0.81 0.58 1.74; O 1.31 -0.26 -1.58; O -0.82 1.48 -1.25; O -0.29 -1.96 0.79; O -1.87 -1.13 -1.09; Si -1.77 -2.18 0.19; Si 2.97 -0.31 -0.86; O 2.57 -1.74 -0.02; O 2.92 1.10 -0.06; Zr 0.33 1.17 -2.94; Si 1.25 -0.39 2.99; Si -1.64 2.77 -0.63; O -2.79 2.22 0.39; O 0.41 -3.03 -1.89; Zr 2.53 1.97 1.63"}, "cell 2": {"from_its_crystal_eV": -1.34, "charge_correction_in_that_eV": 0.69, "film's_bonds_changed": "none", "neighbours_Å": "O 1.89, O 2.16, O 2.17, O 2.25", "guest's_Bader_charge_e": 1.53, "cell's_moment_μB": 5.0, "guest's_Hirshfeld_moment_μB": 4.59, "highest_filled_level": {"over_the_film's_valence_edge_eV": 0.26, "share_on_the_guest": 0.6}, "atoms_within_3.6_Å_of_the_guest_xyz": "O -0.17 0.35 1.85; O 1.46 -0.21 -1.58; O 1.10 1.86 -0.09; O -0.83 -1.27 -1.66; Si 0.23 -0.40 -2.58; O 2.71 0.07 1.20; Zr 2.98 0.96 -0.74; O -0.51 0.89 -3.14; Si 1.14 3.10 0.91; Zr 1.37 0.62 3.14; O -2.04 -1.64 2.35; O -2.50 1.76 1.81"}}}, "+3": {"mean_from_its_crystal_eV": {"r²SCAN": -0.69, "r²SCAN+rVV10": -0.8, "PBEsol": 0.15}, "mean_from_the_free_atom_eV": {"r²SCAN": -3.91, "r²SCAN+rVV10": -4.26, "PBEsol": -4.4, "HSE06": -3.67, "DD-PBE0": -3.77}, "r²SCAN_lowest_sites": {"cell 1": {"from_its_crystal_eV": -1.58, "charge_correction_in_that_eV": 0.91, "film's_bonds_changed": {"broken": {"Zr–O": 10}, "made": {"Zr–O": 9, "Si–O": 1}}, "neighbours_Å": "O 1.78, O 1.84, O 1.86, O 2.02", "guest's_Bader_charge_e": 1.83, "cell's_moment_μB": 4.0, "guest's_Hirshfeld_moment_μB": 3.57, "highest_filled_level": {"over_the_film's_valence_edge_eV": -0.01, "share_on_the_guest": 0.51}, "lowest_empty_level": {"over_the_film's_valence_edge_eV": 2.04, "share_on_the_guest": 0.61}, "atoms_within_3.6_Å_of_the_guest_xyz": "O -0.83 0.15 1.57; O 0.40 -1.36 -1.17; O 1.73 -0.10 0.66; O -1.52 0.94 -0.94; O 0.49 2.58 -0.90; Si -0.60 1.96 -1.96; Si -0.78 -2.42 -1.31; O -1.81 -2.30 -0.09; O 0.12 0.91 -2.94; Si 2.24 -1.34 1.66; Si -1.36 0.43 3.02; Si -3.18 0.74 -1.03; O -3.56 -0.38 0.12"}, "cell 2": {"from_its_crystal_eV": 0.19, "charge_correction_in_that_eV": 1.43, "film's_bonds_changed": {"made": {"Zr–O": 1}}, "neighbours_Å": "O 1.76, O 1.86, O 1.92, O 2.40, O 2.59", "guest's_Bader_charge_e": 1.8, "cell's_moment_μB": 4.0, "guest's_Hirshfeld_moment_μB": 3.66, "lowest_empty_level": {"over_the_film's_valence_edge_eV": 0.64, "share_on_the_guest": 0.59}, "atoms_within_3.6_Å_of_the_guest_xyz": "O -0.61 0.22 1.63; O 0.64 1.73 -0.21; O 0.98 -0.29 -1.62; O 2.18 -0.08 1.00; O -1.26 -1.45 -1.73; Si -0.27 -0.53 -2.64; Zr 2.67 0.86 -0.94; Si 0.68 3.00 0.82; Zr 0.90 0.51 3.08; O -1.00 0.76 -3.20"}}}, "+4": {"mean_from_its_crystal_eV": {"r²SCAN": 1.42, "r²SCAN+rVV10": 1.3, "PBEsol": 2.07}, "mean_from_the_free_atom_eV": {"r²SCAN": -1.8, "r²SCAN+rVV10": -2.16, "PBEsol": -2.48, "HSE06": -1.4, "DD-PBE0": -1.45}, "r²SCAN_lowest_sites": {"cell 1": {"from_its_crystal_eV": 0.04, "charge_correction_in_that_eV": 1.75, "film's_bonds_changed": {"broken": {"Zr–O": 11}, "made": {"Zr–O": 9, "Si–O": 1}}, "neighbours_Å": "O 1.76, O 1.76, O 1.83, O 1.93, O 1.99", "guest's_Bader_charge_e": 2.02, "cell's_moment_μB": 3.0, "guest's_Hirshfeld_moment_μB": 2.61, "highest_filled_level": {"over_the_film's_valence_edge_eV": -0.89, "share_on_the_guest": 0.37}, "lowest_empty_level": {"over_the_film's_valence_edge_eV": 0.83, "share_on_the_guest": 0.59}, "atoms_within_3.6_Å_of_the_guest_xyz": "O 0.23 -1.49 -0.90; O -0.91 -0.64 1.37; O 1.66 -0.27 0.73; O 0.49 1.60 -0.96; O -1.64 0.51 -1.01; Si -0.69 1.35 -2.14; Si -0.78 -2.71 -1.23; Si 2.14 -1.64 1.61; Si -1.35 -0.16 2.84; O -0.10 0.30 -3.21; O -1.91 -2.87 -0.13; Si -3.31 0.28 -1.06; O -0.41 1.03 3.38"}, "cell 2": {"from_its_crystal_eV": 2.8, "charge_correction_in_that_eV": 2.26, "film's_bonds_changed": "none", "neighbours_Å": "O 1.76, O 1.86, O 1.91, O 2.41, O 2.56", "guest's_Bader_charge_e": 1.81, "cell's_moment_μB": 3.0, "guest's_Hirshfeld_moment_μB": 3.67, "atoms_within_3.6_Å_of_the_guest_xyz": "O -0.60 0.24 1.64; O 0.67 1.72 -0.19; O 0.99 -0.29 -1.61; O 2.19 -0.10 1.01; O -1.27 -1.42 -1.71; Si -0.27 -0.52 -2.63; Zr 2.69 0.82 -0.91; Si 0.70 2.99 0.83; Zr 0.90 0.53 3.10; O -1.01 0.78 -3.17"}}}}, "charges_with_no_value": {"0": "In r²SCAN an electron lies in the film, away from the guest, in most or all of the cells.", "+1": "In r²SCAN an electron lies in the film, away from the guest, in most or all of the cells."}, "doubts": ["Some of these results are doubtful; see the notes after them."], "notes_on_the_results": {"doubts": ["At charge +4 in cell 2, in r²SCAN, r²SCAN+rVV10, PBEsol and HSE06, a hole lies in the film, or in a new bond between its anions.", "At charge +4 in cell 2, in DD-PBE0, much of the spin lies in the film, away from the guest.", "At charge +4, the cells' sites rank quite differently in DD-PBE0 than in r²SCAN, so the mean there is probably too high, and its levels unsure."]}, "run_times": ["the guest's starting places, by geometry alone, 2 runs: 5 to 7 s each on 4 vCPUs (AMD EPYC 9755).", "relaxations with a learned potential, and not DFT, 20 runs (109 atoms): 3 to 17 s each on one shared H100.", "relaxations at each charge, in r²SCAN at the searches' cutoff, in our DFT code, 2 runs (109 atoms): 162 to 220 s each on one H100.", "relaxations at each charge, in r²SCAN at the searches' cutoff, in our DFT code, 7 runs (109 atoms): 1,115 to 1,962 s each on 4 vCPUs (AMD EPYC 9755).", "relaxations of the film with the guest taken out, in r²SCAN at the searches' cutoff, in our DFT code, 5 runs (108 atoms): 197 to 356 s each on 4 vCPUs (AMD EPYC 9755).", "single points in r²SCAN, with the search for lower states, in our DFT code, 4 runs (108 atoms): 77 to 419 s each on 8 vCPUs (AMD EPYC 9755).", "single points in r²SCAN, then r²SCAN+rVV10, then PBEsol, with the search for lower states, in our DFT code, 8 runs (108 to 109 atoms): 109 to 360 s each on 8 vCPUs (AMD EPYC, AMD EPYC 9755).", "single points in HSE06, then DD-PBE0, with the search for lower states, in our DFT code, 2 runs (108 atoms): 16 to 18 s each on one H200.", "single points in HSE06, then DD-PBE0, with the search for lower states, in our DFT code, 6 runs (109 atoms): 28 to 39 s each on one H100.", "the free atom in r²SCAN, in our DFT code (1 atoms): 28 s on 8 vCPUs (AMD EPYC).", "the free atom in r²SCAN+rVV10, in our DFT code (1 atoms): 37 s on 8 vCPUs (AMD EPYC).", "the free atom in PBEsol, in our DFT code (1 atoms): 21 s on 8 vCPUs (AMD EPYC).", "the free atom in HSE06, in our DFT code (1 atoms): 31 s on 8 vCPUs (AMD EPYC).", "the free atom in DD-PBE0, in our DFT code (1 atoms): 186 s on 8 vCPUs (Intel Xeon).", "the guest's own crystal, relaxed in r²SCAN, in our DFT code (2 atoms): 22 s on 8 vCPUs (AMD EPYC).", "the guest's own crystal, relaxed in r²SCAN+rVV10, in our DFT code (2 atoms): 30 s on 8 vCPUs (AMD EPYC).", "the guest's own crystal, relaxed in PBEsol, in our DFT code (2 atoms): 14 s on 8 vCPUs (AMD EPYC)."]}